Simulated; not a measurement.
{"series": "Loss of Cp from MCp2 as a radical, in the gas", "what_changes": "the central atom, M", "about": "These values are gathered from the members' own records, and the series may have further members that aren't given here. A pair of members is compared in the methods that have both. The methods disagree on it if two put it in opposite orders, each by more than any stated margin, and it's otherwise too close to tell if one is within that margin. Signs are counted likewise. A percentage is null where the mean size is within the margin. Agreement between methods doesn't show that they're right.", "quantities": [{"quantity": "the reaction's enthalpy at 298 K, in kJ/mol", "methods_and_checks": [{"for": ["MgCp2", "CaCp2", "SrCp2", "BaCp2", "ZnCp2", "GeCp2", "SnCp2"], "about": "Single points, in Gaussian bases, on PBE0-D3(BJ) structures, with shared vibrational and spin–orbit terms. CCSD(T) is in a triple-zeta basis, with MP2's correction to quadruple zeta. A member may never have been made. The check that follows covers only the members that are marked as within it. On 36 measured main-group bond enthalpies (nearly all to H, halogens or alkyls, and none of them to Ga or In), ωB97M-V is off by a mean of 10 kJ/mol (3.1%), and passes the marks that were set beforehand."}, {"for": ["VCp2", "CrCp2", "MnCp2", "FeCp2", "RuCp2", "OsCp2", "CoCp2", "NiCp2", "PdCp2", "PtCp2", "CuCp2"], "about": "Single points, in Gaussian bases, on PBE0-D3(BJ) structures, with shared vibrational and spin–orbit terms. CCSD(T) is in a triple-zeta basis, with MP2's correction to quadruple zeta. A member may never have been made. The check that follows covers only the members that are marked as within it. On 30 measured transition metals' bond enthalpies (nearly all to F, Cl or methyl, and none of them to Zr or Hf), ωB97M-V is off by a mean of 18 kJ/mol (4.8%), and passes the marks that were set beforehand."}], "members": [{"member": "MgCp2", "ωB97M-V": 348.6, "PBE0-D3(BJ)": 328.9, "r²SCAN-D4": 326.4, "ωB97M(2)": 335.1, "CCSD(T)": 343.6}, {"member": "CaCp2", "ωB97M-V": 401.7, "PBE0-D3(BJ)": 383.0, "r²SCAN-D4": 382.3, "ωB97M(2)": 387.9, "CCSD(T)": 396.1}, {"member": "SrCp2", "ωB97M-V": 383.2, "PBE0-D3(BJ)": 364.1, "r²SCAN-D4": 360.2, "ωB97M(2)": 372.9, "CCSD(T)": 377.9}, {"member": "BaCp2", "ωB97M-V": 384.6, "PBE0-D3(BJ)": 365.5, "r²SCAN-D4": 362.2, "ωB97M(2)": 375.0, "CCSD(T)": 371.0}, {"member": "VCp2", "ωB97M-V": 503.1, "PBE0-D3(BJ)": 486.8, "r²SCAN-D4": 486.5, "ωB97M(2)": 508.3, "CCSD(T)": 508.0}, {"member": "CrCp2", "note": "ωB97M-V's reaction energy is 52 kJ/mol below CCSD(T)'s 444 (both electronic), so the main value is unsure. In ωB97M-V the quintet of CrCp2 is only 20 kJ/mol higher, which is too little to be sure of its spin. The DFT code warned of CrCp2 in CCSD(T) (reference not lowest), so that method's value is less sure. The DFT code warned of CrCp in CCSD(T) (reference not lowest), so that method's value is less sure. Its own record has more doubts.", "ωB97M-V": 378.5, "PBE0-D3(BJ)": 368.6, "r²SCAN-D4": 396.5, "ωB97M(2)": 459.0, "CCSD(T)": 430.2}, {"member": "MnCp2", "note": "The methods disagree on the spin of MnCp2: the doublet is lower in r²SCAN-D4 and ωB97M(2). Every value is for the sextet. ", "ωB97M-V": 306.0, "PBE0-D3(BJ)": 281.9, "r²SCAN-D4": 269.9, "ωB97M(2)": 294.5, "CCSD(T)": 296.2}, {"member": "FeCp2", "note": "ωB97M-V's reaction energy is 67 kJ/mol below CCSD(T)'s 509 (both electronic), so the main value is unsure. In ωB97M-V the quartet of FeCp is only 7 kJ/mol higher, which is too little to be sure of its spin. CCSD(T) is unsure for FeCp2, whose T1 diagnostic is 0.045. Its own record has more doubts.", "ωB97M-V": 421.0, "PBE0-D3(BJ)": 383.6, "r²SCAN-D4": 451.3, "ωB97M(2)": 619.9, "CCSD(T)": 487.9}, {"member": "RuCp2", "note": "ωB97M-V's reaction energy is 33 kJ/mol below CCSD(T)'s 634 (both electronic), so the main value is unsure. Its own record has more doubts.", "ωB97M-V": 579.8, "PBE0-D3(BJ)": 578.4, "r²SCAN-D4": 577.0, "ωB97M(2)": 631.3, "CCSD(T)": 612.6}, {"member": "OsCp2", "ωB97M-V": 658.0, "PBE0-D3(BJ)": 644.0, "r²SCAN-D4": 624.7, "ωB97M(2)": 678.5, "CCSD(T)": 644.7}, {"member": "CoCp2", "note": "ωB97M-V's reaction energy is 65 kJ/mol below CCSD(T)'s 428 (both electronic), so the main value is unsure. In ωB97M-V the quartet of CoCp2 is only 11 kJ/mol higher, which is too little to be sure of its spin. CCSD(T) is unsure for CoCp2, whose T1 diagnostic is 0.043. The DFT code warned of CoCp in CCSD(T) (reference not lowest), so that method's value is less sure. Its own record has more doubts.", "ωB97M-V": 347.8, "PBE0-D3(BJ)": 346.0, "r²SCAN-D4": 388.4, "ωB97M(2)": 456.6, "CCSD(T)": 413.0}, {"member": "NiCp2", "note": "ωB97M-V's reaction energy is 38 kJ/mol below CCSD(T)'s 390 (both electronic), so the main value is unsure. ", "ωB97M-V": 333.9, "PBE0-D3(BJ)": 342.6, "r²SCAN-D4": 372.4, "ωB97M(2)": 365.4, "CCSD(T)": 372.3}, {"member": "PdCp2", "note": "ωB97M-V's reaction energy is 33 kJ/mol below CCSD(T)'s 281 (both electronic), so the main value is unsure. The methods disagree on the spin of PdCp2: the singlet is lower in ωB97M(2). Every value is for the triplet. Its own record has more doubts.", "ωB97M-V": 232.1, "PBE0-D3(BJ)": 248.5, "r²SCAN-D4": 268.6, "ωB97M(2)": 264.6, "CCSD(T)": 265.0}, {"member": "PtCp2", "ωB97M-V": 336.5, "PBE0-D3(BJ)": 325.2, "r²SCAN-D4": 312.2, "ωB97M(2)": 369.4, "CCSD(T)": 342.0}, {"member": "CuCp2", "note": "CCSD(T) is unsure for CuCp2, whose T1 diagnostic is 0.045.", "ωB97M-V": 184.6, "PBE0-D3(BJ)": 205.8, "r²SCAN-D4": 240.2, "ωB97M(2)": 207.8, "CCSD(T)": 208.1}, {"member": "ZnCp2", "ωB97M-V": 247.3, "PBE0-D3(BJ)": 241.8, "r²SCAN-D4": 234.9, "ωB97M(2)": 253.9, "CCSD(T)": 264.4}, {"member": "GeCp2", "ωB97M-V": 271.7, "PBE0-D3(BJ)": 271.4, "r²SCAN-D4": 258.2, "ωB97M(2)": 286.0, "CCSD(T)": 275.9}, {"member": "SnCp2", "ωB97M-V": 268.3, "PBE0-D3(BJ)": 267.4, "r²SCAN-D4": 257.5, "ωB97M(2)": 284.1, "CCSD(T)": 277.7}], "agreement": {"margin": 4.0, "all methods": {"on_each_member's_sign": {"agree": 18, "disagree": 0}, "on_each_pair's_order": {"agree": 129, "disagree": 15, "too_close_to_tell": 9}}, "PBE0-D3(BJ) against ωB97M-V": {"on_each_member's_sign": {"agree": 18, "disagree": 0}, "on_each_pair's_order": {"agree": 142, "disagree": 3, "too_close_to_tell": 8}, "mean_difference": -8.51, "mean_absolute_difference_as_percent_of_the_mean_size": 3.7, "mean_absolute_difference_in_changes_between_members_as_percent_of_their_mean_size": 12.6}, "r²SCAN-D4 against ωB97M-V": {"on_each_member's_sign": {"agree": 18, "disagree": 0}, "on_each_pair's_order": {"agree": 135, "disagree": 13, "too_close_to_tell": 5}, "mean_difference": -0.961, "mean_absolute_difference_as_percent_of_the_mean_size": 6.9, "mean_absolute_difference_in_changes_between_members_as_percent_of_their_mean_size": 24.5}, "ωB97M(2) against ωB97M-V": {"on_each_member's_sign": {"agree": 18, "disagree": 0}, "on_each_pair's_order": {"agree": 137, "disagree": 10, "too_close_to_tell": 6}, "mean_difference": 31.3, "mean_absolute_difference_as_percent_of_the_mean_size": 10.3, "mean_absolute_difference_in_changes_between_members_as_percent_of_their_mean_size": 39.6}, "CCSD(T) against ωB97M-V": {"on_each_member's_sign": {"agree": 18, "disagree": 0}, "on_each_pair's_order": {"agree": 139, "disagree": 7, "too_close_to_tell": 7}, "mean_difference": 16.7, "mean_absolute_difference_as_percent_of_the_mean_size": 6.2, "mean_absolute_difference_in_changes_between_members_as_percent_of_their_mean_size": 22.5}}}]}